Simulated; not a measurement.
{"formula": "Ta5Si3", "space_group": "I4/mcm", "property": "the formation energy and the cohesive energy", "method": {"name": "the RPA on formation and cohesion, starting from the crystal as relaxed in r²SCAN", "program": "VASP 6.6.1", "as_run": ["VASP calculated the energy by the RPA, with exact exchange, on r²SCAN's orbitals, for the structure that r²SCAN relaxed, and moved no atom."], "by_quantity": ["formation energy, cohesive energy: RPA"], "in_general": "Exact exchange plus correlation in the random-phase approximation (RPA), on r²SCAN's orbitals, for the relaxed crystal, its elements and most free atoms, without vibrations. It takes metals and magnets. In our tests it missed 41 measured formation enthalpies by 0.05 eV per atom on average, and r²SCAN by 0.07. Twelve light insulators' cohesive energies were 0.1 to 0.4 eV per atom below the measurements in Goldzak et al. (2022). VASP gives the exchange and correlation energies. In a second check, our DFT code repeats them for the crystal and most elements, but no free atom. Our own scripts combine and extrapolate runs with several cutoffs, k-meshes, boxes and frozen cores.", "caveats": ["The error is judged from the changes with the k-mesh and from tests against a second program. The cohesive energy's error also has an allowance for the free atoms, which is largest, and partly a guess, for an open d shell. Both errors leave out the RPA's own error.", "The RPA's orbitals, r²SCAN's and not PBEsol's, were chosen here partly because they matched measured energies and volumes slightly better, in tests that may have included this crystal."]}, "notes": ["VASP calculated the energy by the RPA, with exact exchange, on r²SCAN's orbitals, for the structure that r²SCAN relaxed, and moved no atom.", "The exact exchange has a correction for the frozen outer core of Si, from separate runs with and without those shells in the valence.", "The error is judged from the changes with the k-mesh and from tests against a second program. The cohesive energy's error also has an allowance for the free atoms, which is largest, and partly a guess, for an open d shell. Both errors leave out the RPA's own error. The calculations went as far as 27 k-points for Ta₅Si₃, with reduced cutoffs on the finest mesh."], "values": {"formation_energy_by_the_RPA_in_eV_per_atom": -0.6, "cohesive_energy_by_the_RPA_in_eV_per_atom": 7.32}, "structure": {"cell": {"a": 6.528, "c": 11.855}, "sites": [["Ta", "4c", 0, 0, 0], ["Ta", "16l", 0.1651, 0.6651, 0.1499], ["Si", "4a", 0, 0, 0.25], ["Si", "8h", 0.3704, 0.8704, 0]], "relaxed_in": "r²SCAN", "starting_structure": "a measured one from the Crystallography Open Database"}, "notes_on_the_results": {"notes": ["Formation energy by the RPA: −0.60 ± 0.03 eV per atom, from bcc Ta (space group Im-3m) and Si (space group Fd-3m), whose energies were found beforehand. Solid Ta and Si are as r²SCAN+rVV10 relaxed them.", "r²SCAN itself gives a formation energy of −0.669 eV per atom.", "Cohesive energy by the RPA: 7.32 ± 0.17 eV per atom, from free atoms, without zero-point motion. For comparison, it gives 8.1 ± 0.3 for bcc Ta and 4.46 for Si, in eV per atom.", "r²SCAN itself gives a cohesive energy of 7.39 eV per atom. On the same structure as the RPA, exact exchange alone gives 3.6 eV per atom. All of these leave out spin–orbit coupling, which lowers a free atom of Ta, whose shell is open. That alone would make a measured cohesive energy lower, by up to about 0.28 eV per atom."], "on_the_method": {"uncertainty_of_the_calculation": {"formation energy": "0.03 eV per atom", "cohesive energy": "0.17 eV per atom"}}}, "run_times": {"this_calculation": ["Choice of k-meshes: 1 s on 4 vCPUs (Intel Xeon).", "VASP, r²SCAN ground state (16 atoms, 864 k-points): 15 min on 16 vCPUs (AMD EPYC).", "VASP, RPA@r²SCAN total energy with its ground state (16 atoms, 4 k-points, 400 eV cutoff, all bands, 267 eV response cutoff): 57 min on 32 vCPUs (Intel Xeon).", "VASP, EXX@r²SCAN energy with its ground state, 2 runs (16 atoms, 2×2×2 k-mesh): 2.2 to 4.8 min each on 16 vCPUs.", "VASP, RPA@r²SCAN total energy at reduced cutoffs with its ground state (16 atoms, 4 k-points, 320 eV cutoff, bands to 220 eV, 150 eV response cutoff): 9.7 min on 16 vCPUs (AMD EPYC).", "VASP, RPA@r²SCAN total energy at reduced cutoffs with its ground state, 2 runs (16 atoms, 320 eV cutoff, bands to 220 eV, 150 eV response cutoff): 44 min (16 k-points) and 75 min (3×3×3 k-mesh) on 32 vCPUs (Intel Xeon).", "Together these used 102 vCPU-hours."]}}